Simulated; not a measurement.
{"material": "amorphous Ta₀.₉Sm₀.₁O₂.₄ on GaN", "family": "amorphous insulators on GaN and silicon carbide", "design": {"channel": "GaN", "host": "Ta", "guest": "Sm", "share": 0.1, "nitrogen": 0}, "what": "one cell of amorphous Ta₀.₉Sm₀.₁O₂.₄", "formula": "Sm3Ta27O72", "method": "Quenched from the melt with the learned potential PET-MAD, which also gave the vibrations, and relaxed with its cell in r²SCAN (our DFT code). The gap with vibrations is from one snapshot, so its difference from the gap at rest is noisy. A gap is at Γ. It passes over one filled level for every 20 anions, and up to as many empty ones that are spread over fewer than ten atoms. The optical permittivity is from r²SCAN in VASP.", "check_against_measurements": {"summary": "Barriers for holes were compared with 18 photoemission values from three groups, mostly of simple oxides on GaN. A change of insulator within one group's values was 0.63 eV off, against 1.03 eV for predicting no change, but among the metal oxides alone it was hardly better than predicting no change. Barriers for electrons failed the same check (1.6 eV off, no better than no change), and oxynitrides, the interface's own dipole and the other properties are unchecked.", "properties": {"barrier for holes": {"bar": "missed, with an error in a change of 0.63 eV, where 0.5 was allowed and predicting no change gives 1.03", "least_change_taken_as_resolved": "0.65 eV"}}, "failed": {"barrier for electrons": "an error in a change of 1.63 eV, against a bar of 0.50 and 1.60 for predicting no change"}}, "known_limit": "Against 12 measured cases on GaN and SiC, ten of this method's conduction edges were within about 0.8 eV, as often high as low. MgO's was about 3 eV too low, and that of an oxide of Al and Ti 1.5 eV too high. So a change in the barrier for electrons between insulators was no better than predicting none. Where our DFT code holds a lanthanide's 4f shell in the core, it uses pslibrary's PAW files with an added f projector. That projector was set by agreement with VASP, so a repeat in VASP isn't wholly independent.", "caveats": ["The learned potential treated Sm as Y. DFT has Sm with its 4f shell in the core, so the edges leave out any 4f levels.", "By our own rule, a cell is partly crystallised if its cations' strongest Bragg peak is over half a perfect crystal's. Glassy ones have 0.15 to 0.4 of it, and some lie between.", "The hybrid's gaps of these glasses can miss those of real films by about 2 eV either way. Silica's is 9.9 eV against a measured 8.9 (Afanas'ev and Stesmans, 2000), and MgO's barriers on GaN are 2.3 eV for holes and 0.1 for electrons, against a measured 1.2 and 2.8 (Supardan and colleagues, 2019)."], "quench_ps": 13.8, "partly_crystallised": false, "density_g_cm3": 6.834, "optical_permittivity_zz": 3.919, "gap_ev": {"r2scan": 4.067, "hse06": 5.127, "dielectric_dependent_pbe0": 5.941, "dielectric_dependent_pbe0_with_vibrations": 5.516}, "cations": {"Sm": {"anions_around": 7.0, "median_bond_angstrom": 2.393}, "Ta": {"anions_around": 5.37, "median_bond_angstrom": 1.94}}, "largest_force_left_ev_angstrom": 0.267, "structure_from_learned_potential": {"lattice_angstrom": [[11.715, 0.0, 0.0], [0.0, 11.715, 0.0], [0.0, 0.0, 11.715]], "sites_fractional": [["O", 0.1659, 0.4448, 0.6666], ["O", 0.841, 0.2755, 0.6701], ["O", 0.7653, 0.3663, 0.1635], ["O", 0.4657, 0.2603, 0.9482], ["Ta", 0.5325, 0.0262, 0.1516], ["Ta", 0.2054, 0.3402, 0.7762], ["O", 0.0977, 0.2848, 0.0583], ["Ta", 0.304, 0.9498, 0.3139], ["O", 0.6592, 0.1134, 0.0827], ["O", 0.9347, 0.9328, 0.2718], ["Ta", 0.2436, 0.0335, 0.7746], ["O", 0.1307, 0.5167, 0.1436], ["O", 0.2502, 0.2086, 0.6896], ["O", 0.651, 0.0926, 0.8516], ["O", 0.4022, 0.1037, 0.116], ["Ta", 0.5311, 0.6859, 0.539], ["Ta", 0.8931, 0.8393, 0.8877], ["Ta", 0.9828, 0.9593, 0.6227], ["O", 0.6925, 0.2491, 0.4907], ["Ta", 0.1977, 0.7894, 0.9123], ["O", 0.6854, 0.9666, 0.482], ["O", 0.5566, 0.1057, 0.2966], ["O", 0.5154, 0.9259, 0.0091], ["Sm", 0.3065, 0.249, 0.0506], ["O", 0.729, 0.6332, 0.1799], ["O", 0.2157, 0.2486, 0.4686], ["O", 0.8921, 0.1679, 0.0725], ["O", 0.352, 0.7287, 0.933], ["O", 0.9696, 0.4191, 0.5619], ["O", 0.5705, 0.286, 0.7157], ["O", 0.164, 0.8061, 0.0622], ["O", 0.7429, 0.5015, 0.5212], ["O", 0.2479, 0.8493, 0.7422], ["Ta", 0.5235, 0.1815, 0.828], ["O", 0.2865, 0.8377, 0.4223], ["O", 0.9954, 0.6178, 0.4333], ["O", 0.4332, 0.9095, 0.2332], ["O", 0.6542, 0.8964, 0.1955], ["O", 0.0885, 0.0374, 0.7224], ["O", 0.4959, 0.1097, 0.5318], ["O", 0.2867, 0.3121, 0.224], ["Ta", 0.0556, 0.5877, 0.2802], ["Ta", 0.4791, 0.4111, 0.6614], ["Sm", 0.83, 0.6729, 0.5237], ["O", 0.8156, 0.9713, 0.9494], ["O", 0.1046, 0.8735, 0.5616], ["O", 0.0733, 0.7402, 0.2479], ["Ta", 0.8345, 0.9436, 0.4026], ["O", 0.2406, 0.9526, 0.9152], ["Ta", 0.2512, 0.8067, 0.5839], ["Ta", 0.0673, 0.5461, 0.5709], ["O", 0.047, 0.8127, 0.8504], ["O", 0.8915, 0.8478, 0.5272], ["O", 0.7591, 0.2844, 0.9083], ["O", 0.8105, 0.7107, 0.8483], ["O", 0.6644, 0.7046, 0.6172], ["O", 0.9331, 0.4754, 0.0068], ["O", 0.5531, 0.7125, 0.3818], ["Ta", 0.0997, 0.4773, 0.9912], ["Ta", 0.8042, 0.5019, 0.1081], ["O", 0.1709, 0.9595, 0.2336], ["O", 0.7716, 0.7837, 0.3608], ["O", 0.9191, 0.5412, 0.2247], ["Sm", 0.8699, 0.2249, 0.2492], ["O", 0.0431, 0.367, 0.838], ["O", 0.4056, 0.0831, 0.7902], ["O", 0.146, 0.4774, 0.3755], ["O", 0.9709, 0.6321, 0.6524], ["Ta", 0.6481, 0.7508, 0.2514], ["O", 0.9329, 0.1684, 0.8624], ["O", 0.0559, 0.0165, 0.0519], ["O", 0.4754, 0.538, 0.553], ["O", 0.7798, 0.0911, 0.3398], ["O", 0.8827, 0.9197, 0.7422], ["O", 0.0526, 0.2412, 0.2839], ["O", 0.3255, 0.0864, 0.3884], ["Ta", 0.7694, 0.1237, 0.9676], ["O", 0.8174, 0.4828, 0.7845], ["O", 0.5934, 0.7123, 0.8867], ["Ta", 0.0396, 0.8805, 0.1547], ["O", 0.9339, 0.8138, 0.0502], ["Ta", 0.6291, 0.111, 0.4388], ["O", 0.5235, 0.7091, 0.1337], ["O", 0.1362, 0.6131, 0.9233], ["O", 0.2906, 0.0143, 0.6076], ["O", 0.5823, 0.5131, 0.753], ["O", 0.421, 0.781, 0.5972], ["Ta", 0.0424, 0.1582, 0.9819], ["Ta", 0.6971, 0.5856, 0.8365], ["Ta", 0.4938, 0.7711, 0.9925], ["Ta", 0.8153, 0.3635, 0.5198], ["O", 0.2037, 0.6577, 0.5752], ["Ta", 0.8759, 0.3335, 0.8093], ["O", 0.9267, 0.0517, 0.5054], ["O", 0.8671, 0.3532, 0.376], ["O", 0.237, 0.3971, 0.9334], ["O", 0.1896, 0.1694, 0.8903], ["O", 0.6982, 0.5226, 0.98], ["Ta", 0.1756, 0.32, 0.3335], ["O", 0.3608, 0.4058, 0.7619], ["Ta", 0.3375, 0.1585, 0.5392], ["O", 0.4131, 0.3094, 0.5554]]}, "structure_after_r2scan": {"lattice_angstrom": [[12.051, -0.34, -0.069], [-0.34, 11.152, 0.242], [-0.069, 0.242, 11.748]], "sites_fractional": [["O", 0.1482, 0.4137, 0.6728], ["O", 0.8487, 0.2692, 0.6767], ["O", 0.77, 0.3579, 0.1576], ["O", 0.4019, 0.2629, 0.8976], ["Ta", 0.5521, 0.0347, 0.1579], ["Ta", 0.251, 0.3482, 0.7779], ["O", 0.1041, 0.3007, 0.0567], ["Ta", 0.3058, 0.96, 0.3009], ["O", 0.6958, 0.1154, 0.1108], ["O", 0.9536, 0.9569, 0.2577], ["Ta", 0.2486, 0.0365, 0.763], ["O", 0.1229, 0.5254, 0.1541], ["O", 0.2936, 0.2036, 0.6868], ["O", 0.6283, 0.1188, 0.893], ["O", 0.4451, 0.1348, 0.1083], ["Ta", 0.5526, 0.7369, 0.5502], ["Ta", 0.8961, 0.8549, 0.8837], ["Ta", 0.9943, 0.952, 0.6165], ["O", 0.707, 0.1754, 0.5355], ["Ta", 0.1959, 0.7913, 0.9089], ["O", 0.6232, 0.8993, 0.5136], ["O", 0.5742, 0.0972, 0.3102], ["O", 0.5258, 0.9328, 0.0193], ["Sm", 0.291, 0.2305, 0.053], ["O", 0.7199, 0.6162, 0.1862], ["O", 0.2096, 0.2387, 0.4648], ["O", 0.9018, 0.1858, 0.0629], ["O", 0.3491, 0.7444, 0.9491], ["O", 0.9227, 0.4472, 0.5512], ["O", 0.5551, 0.2658, 0.7023], ["O", 0.1619, 0.8125, 0.0606], ["O", 0.6739, 0.436, 0.5503], ["O", 0.2469, 0.8455, 0.746], ["Ta", 0.5015, 0.1732, 0.8234], ["O", 0.2729, 0.8455, 0.4169], ["O", 0.009, 0.6317, 0.4442], ["O", 0.4331, 0.9182, 0.2313], ["O", 0.6541, 0.893, 0.2016], ["O", 0.1, 0.0434, 0.7054], ["O", 0.4867, 0.0936, 0.5305], ["O", 0.2696, 0.3117, 0.2229], ["Ta", 0.05, 0.5973, 0.2893], ["Ta", 0.5125, 0.4226, 0.6243], ["Sm", 0.8404, 0.6331, 0.5755], ["O", 0.8011, 0.9717, 0.9448], ["O", 0.1041, 0.851, 0.5733], ["O", 0.0712, 0.7597, 0.2504], ["Ta", 0.8685, 0.9148, 0.3888], ["O", 0.2421, 0.9699, 0.912], ["Ta", 0.2578, 0.8126, 0.5818], ["Ta", 0.0796, 0.5392, 0.5735], ["O", 0.0472, 0.8266, 0.8548], ["O", 0.8873, 0.8298, 0.5378], ["O", 0.7639, 0.3063, 0.9096], ["O", 0.8132, 0.7222, 0.842], ["O", 0.6695, 0.6923, 0.6511], ["O", 0.9399, 0.5063, 0.0179], ["O", 0.564, 0.709, 0.3899], ["Ta", 0.0953, 0.4786, 0.0019], ["Ta", 0.8066, 0.5067, 0.1086], ["O", 0.1887, 0.994, 0.2039], ["O", 0.784, 0.7706, 0.3509], ["O", 0.9148, 0.547, 0.2368], ["Sm", 0.8503, 0.1938, 0.2478], ["O", 0.0154, 0.3703, 0.8711], ["O", 0.4173, 0.04, 0.7811], ["O", 0.1352, 0.4755, 0.3858], ["O", 0.0078, 0.6224, 0.6723], ["Ta", 0.6461, 0.7376, 0.255], ["O", 0.9095, 0.1649, 0.8556], ["O", 0.0595, 0.0378, 0.0264], ["O", 0.4892, 0.573, 0.5556], ["O", 0.7684, 0.0316, 0.3705], ["O", 0.8901, 0.9396, 0.7382], ["O", 0.033, 0.2461, 0.2863], ["O", 0.3374, 0.1001, 0.3719], ["Ta", 0.7728, 0.1324, 0.9659], ["O", 0.8089, 0.5076, 0.7567], ["O", 0.5849, 0.717, 0.8851], ["Ta", 0.0523, 0.8962, 0.1375], ["O", 0.9364, 0.8266, 0.0495], ["Ta", 0.6186, 0.0608, 0.4617], ["O", 0.5238, 0.701, 0.1379], ["O", 0.1432, 0.6208, 0.9201], ["O", 0.286, 0.0061, 0.5933], ["O", 0.5822, 0.4926, 0.7648], ["O", 0.4204, 0.7933, 0.6008], ["Ta", 0.0325, 0.1875, 0.957], ["Ta", 0.6836, 0.6004, 0.829], ["Ta", 0.4941, 0.7729, 0.9973], ["Ta", 0.7901, 0.3328, 0.5311], ["O", 0.214, 0.6474, 0.5737], ["Ta", 0.8688, 0.3584, 0.8043], ["O", 0.9619, 0.0386, 0.4839], ["O", 0.8209, 0.3198, 0.3828], ["O", 0.2368, 0.4166, 0.922], ["O", 0.1781, 0.1914, 0.866], ["O", 0.7124, 0.5327, 0.9727], ["Ta", 0.1629, 0.3187, 0.3312], ["O", 0.3773, 0.4264, 0.7161], ["Ta", 0.3429, 0.1661, 0.5266], ["O", 0.4281, 0.3184, 0.5231]]}, "run_times": ["r²SCAN and HSE06 on the channel's crystal in our DFT code (4 atoms): 11 s on 16 vCPUs (Intel Xeon).", "melt, quench and vibrations of the glass with PET-MAD, 6 runs (102 atoms): 1,715 to 2,418 s each on 4 vCPUs (AMD EPYC).", "r²SCAN relaxation of the glass in our DFT code, 6 runs (102 atoms): 250 to 516 s each on 16 vCPUs (AMD EPYC, Intel Xeon).", "levels of the glass in our DFT code, once with HSE06 and twice with dielectric-dependent PBE0, 6 runs (102 atoms): 305 to 469 s each on 16 vCPUs (AMD EPYC, Intel Xeon).", "melt and quench of the insulator on the channel with PET-MAD, 10 runs (279 atoms): 1,454 to 2,737 s each on 16 vCPUs (AMD EPYC).", "r²SCAN relaxation of the stack in our DFT code, 10 runs (369 atoms): 457 to 1,137 s each on 16 vCPUs (Intel Xeon)."]}